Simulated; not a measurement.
{"formula": "KBH4", "space_group": "P4_2/nmc", "property": "relaxed structure and ground state", "method": {"name": "BEEF-vdW", "program": "VASP 6.6.1", "in_general": "The crystal is relaxed with density functional theory in VASP, a plane-wave PAW code, using BEEF-vdW, a nonlocal van der Waals functional that was trained on molecules, solids and surfaces, with spin. DFT starts from a learned potential's guess (PET-MAD or PET-OMat) where that lies near the starting structure, and from the starting structure too where the guess goes far. A few collinear magnetic orders are tried wherever a moment survives, and the relaxation keeps the starting symmetry unless such an order lowers it. All this is at 0 K, for perfectly ordered crystals, without zero-point energy, spin–orbit coupling or a Hubbard U. VASP gives the energies, forces and stresses, and our own optimiser moves the atoms and the cell, with the stress corrected for the finite cutoff.", "caveats": ["At room temperature it is cubic, with its BH₄ ions oriented at random. This is the ordered tetragonal form that it takes when cold."]}, "structure": {"origin_choice": 2, "cell": {"a": 4.808, "c": 6.716}, "sites": [["K", "2a", 0.75, 0.25, 0.75], ["B", "2b", 0.75, 0.25, 0.25], ["H", "8g", 0.25, 0.5417, 0.6447]], "relaxed_in": "BEEF-vdW", "starting_structure": "a measured one, of the deuterated compound, from the Crystallography Open Database", "before_relaxation": {"space_group": "P4_2/nmc", "origin_choice": 2, "cell": {"a": 4.684, "c": 6.571}, "sites": [["K", "2a", 0.75, 0.25, 0.75], ["B", "2b", 0.75, 0.25, 0.25], ["H", "8g", 0.25, 0.54, 0.644]]}}, "values": {"volume_Å3_per_atom": 12.94, "density_g_per_cm3": 1.15, "formation_energy_eV_per_atom": -0.407, "band_gap_eV": 6.38, "least_direct_gap_eV": 6.39, "magnetic_order": "none"}, "measured": ["Measured at an unlisted temperature: a = 4.684 Å and c = 6.571 Å (Renaudin et al., Journal of Alloys and Compounds 375, 98, 2004; COD 1533050). That crystal had deuterium in place of hydrogen. The relaxed volume is 7.7% larger. In the measured cell, the relaxed fractional coordinates put every atom within 0.01 Å of its measured place."], "notes_on_the_results": {"notes": ["Relaxed KBH₄: space group P4_2/nmc, 12 atoms in the primitive cell, 12.94 Å³ per atom, 1.15 g/cm³", "Neighbours: K has 12 H (4 at 2.83 and 8 at 2.87 Å). B has 4 H at 1.23 Å. H has 1 B at 1.23 Å and 3 K (1 at 2.83 and 2 at 2.87 Å).", "Formation energy: −0.407 eV per atom, from bcc K (space group Im-3m), α-rhombohedral B (space group R-3m) and H₂ molecules.", "Magnetism: no moments survive from a start with parallel spins.", "Band gap (BEEF-vdW): 6.38 eV, indirect, from Γ to a point near k = (0, 0, 0.19). At their nearest, the two edges' k-points lie 0.18 Å⁻¹ apart. The least direct gap is 6.39 eV, at a point near k = (0, 0, 0.18). Here k is in the reciprocal axes of the conventional cell."]}, "run_times": {"this_calculation": ["VASP, BEEF-vdW single point (12 atoms, 36 k-points, spin-polarised, light settings): 35 s on 16 vCPUs (Intel Xeon).", "The learned potential PET-OMat, finite-difference Hessian to precondition DFT's relaxation, 2 runs (12 atoms): 7 to 8 s each on 4 vCPUs (AMD EPYC).", "VASP, BEEF-vdW relaxation, 2 runs (12 atoms): 40 s (150 k-points, 3 steps) and 55 s (36 k-points, 4 steps) on 16 vCPUs.", "VASP, BEEF-vdW single point with band energies (12 atoms, 64 k-points, bands at 72 k-points): 29 s on 16 vCPUs (Intel Xeon).", "Together these used 43 vCPU-minutes."]}}